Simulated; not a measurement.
{"formula": "Ba2Ag2Zn", "space_group": "C2/m", "property": "orbital make-up of the electronic states", "method": {"name": "r²SCAN, with Löwdin's projections of the states", "program": "our DFT code", "known_error": "In our tests on 61 crystals, our DFT code and VASP agreed within 0.05 eV on a centre and 1 point on a share nine times in ten, but another choice of orbitals often changes a share by 10 to 60% of itself, and typically moves a centre by 0.1 eV, or by 0.3 for an early metal's d and 0.7 for a metal's p."}, "notes": ["Our DFT code projects the states on free atoms' orbitals, made orthogonal by Löwdin's method, and our own script averages over energy, so counts and shares are approximate.", "A shell's centre is the mean energy of the middle 80% of its filled states, over all its element's atoms, and its marks are the means around their 10% and 90% points. Its count includes its share of the bonds, so a formally empty shell has one too.", "In our tests against measurement (in arXiv:1505.05245 and arXiv:2007.11150), r²SCAN put the d states of Zn and Cd 1.6 to 3.2 eV too high.", "Energies are from the Fermi level, and states are counted down to −12 eV, or −17 for Ba 5p and Zn 3d. A shell may have gaps between its marks, so its centre is a mean and needn't be a level. Weight in a distant band can pull a mark far out, and the centre too.", "Densities of states are of both spins, and are converged to about 5%, except beside narrow peaks and in dips. Those at the Fermi level are averaged over about 0.1 eV, so beside a steep edge they take in its tail.", "The rest of the states lies in shells that aren't named, such as most elements' outer s, or in no orbital, as between the atoms. Most metals' empty p shells aren't projected on, so their neighbours' counts and shares take in part of that weight.", "The empty d shell of Ba is projected on for the shares, and not for the counts.", "The d shell of Ba is wide enough to take in part of the neighbours' states, so its weight at the Fermi level can be too high.", "These states are calculated without spin–orbit coupling, which would split Ba 5p."], "values": {"filled_shells": {"Ba 5p": {"electrons_per_atom": 6.0, "centre_eV": -14.31, "lower_mark_eV": -14.6, "upper_mark_eV": -14.1}, "Ag 4d": {"electrons_per_atom": 9.9, "centre_eV": -4.99, "lower_mark_eV": -5.5, "upper_mark_eV": -4.6}, "Zn 3d": {"electrons_per_atom": 10.0, "centre_eV": -7.56, "lower_mark_eV": -7.6, "upper_mark_eV": -7.5}}, "states_at_the_fermi_level_per_eV_per_atom": 0.62, "mean_states_per_eV_per_atom_in_ranges_from_the_fermi_level": {"−1.5 to 0 eV": 0.4, "−0.3 to 0 eV": 0.6, "0 to 0.3 eV": 0.72, "0 to 1.5 eV": 0.99}, "shares_at_the_fermi_level_percent": {"Ba 5d": 59, "Ag 4d": 2, "the rest": 39}, "states_at_the_fermi_level_per_eV_per_atom_of_its_element": {"Ba 5d": 0.91, "Ag 4d": 0.029, "Zn 3d": 0.004}}, "structure": {"cell": {"a": 12.309, "b": 4.709, "c": 12.374, "beta": 116.97}, "sites": [["Ba", "4i", 0.0919, 0, 0.3923], ["Ba", "4i", 0.3034, 0, 0.8561], ["Ag", "4i", 0.049, 0, 0.9148], ["Ag", "4i", 0.3873, 0, 0.3806], ["Zn", "4i", 0.4223, 0, 0.1749]], "relaxed_in": "r²SCAN", "starting_structure": "a calculated one from the Alexandria database"}, "ground_state": {"method": "r²SCAN", "program": "our DFT code", "energy_above_hull_meV_per_atom": 18, "magnetic_order": "none"}, "notes_on_the_results": {"notes": ["Within 1.5 eV of the Fermi level the density of states, per eV and atom and averaged over about 0.1 eV, is highest (1.16) at +0.80 eV. Within 1.5 eV of the Fermi level it is lowest (0.18) at −1.00 eV."]}, "run_times": {"this_property": ["Our DFT code, r²SCAN single point with density of states, 2 runs (10 atoms, 8×8×8 k-mesh, 15×15×15 k-mesh for the density of states): 2.4 to 2.9 min each on 16 vCPUs (AMD EPYC).", "Of these, the runs added for the analysis of the shells (methods run: r²SCAN) used 46 vCPU-minutes.", "Of these, the runs added for the analysis of the Fermi level (methods run: r²SCAN) used 39 vCPU-minutes.", "A calculation may also rest on runs that weren't added for it."]}}